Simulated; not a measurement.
{"material": "P6₃/mmc Mg(0001) on P-6m2 NbN(10-11)", "family": "joints between two conductors", "design": {"substrate": "NbN P-6m2", "film": "Mg", "fit": 1}, "method": "One abrupt interface between two stoichiometric slabs in vacuum, at 0 K, with the film strained to the substrate. Indices are on the axes of each space group's standard setting. Each crystal was relaxed beforehand in r²SCAN+rVV10 in VASP. The learned potential PET-MAD ranked its faces and endings, and with D3 chose the arrangement, and but for magnetic metals and some other magnets set the film's thinning and inner displacements and each slab's far face, which DFT holds as they are. r²SCAN+rVV10 in our DFT code (PAW, 480 eV, dipole correction) relaxed up to 6 Å on each side of the interface, and the same atoms of each slab alone, for up to three pairs of endings. The values are those of the pair with the highest work of separation less the cost of its two cuts, which is the potential's less what the bare slabs gain in DFT.", "check_against_measurements": {"summary": "The works were compared with published values for 30 pairs. The 6 pairs of solid elements, whose values rest on estimated surface energies, were 0.27 J/m² off (root mean square), but the 24 of a metal on a carbide, nitride or boride, mostly measured as liquid drops and then raised by 28% (the median by which the solid metals' calculated surface energies exceed their liquids' measured surface tensions), were 1.3 J/m² too high on average, and their differences hardly beat predicting none (1.15 against 1.26 J/m²). The work functions of 41 faces, nearly all of elements, were 0.31 eV off, and 0.11 eV too low on average. Works between other compounds, and the distance, are unchecked. About a fifth of the library was added after this comparison: most of its magnets, ordered alloys and semimetals, every crystal of over 24 atoms, and those with Pr, Nd or a noble gas.", "properties": {"work of separation": {"bar": "missed, with an error in a change of 1.18 J/m², against a bar of 0.45 and 1.44 for predicting no change", "least_change_taken_as_resolved": "1.45 J/m²"}, "contact potential": {"bar": "missed, with an error in a change of 0.41 eV, against a bar of 0.30 and 0.82 for predicting no change", "least_change_taken_as_resolved": "0.45 eV"}}}, "warnings": ["Nothing tests how far the two crystals would react in time, or whether this interface could be grown. Other faces, endings or oxygen contents can give very different values."], "substrate": {"formula": "NbN", "space_group": "P-6m2", "lattice_lengths_A": [2.948, 2.948, 2.873], "face": "(10-11)", "cells_in_the_ending": 1, "outer_planes_before_relaxing": "Nb, N at 0.3 Å, Nb at 1.9 Å, N at 2.2 Å", "on_the_relaxed_bare_face": "each element's outermost atom lies at a depth of 0.0 Å for Nb and 0.3 Å for N", "bare_work_function_eV": 3.63}, "film": {"formula": "Mg", "space_group": "P6_3/mmc", "lattice_lengths_A": [3.142, 3.142, 5.236], "face": "(0001)", "cells_in_the_ending": 1, "outer_planes_before_relaxing": "Mg, Mg at 2.6 Å", "note": "The lattice lengths are the unstrained crystal's, and the bare levels the strained film's.", "bare_work_function_eV": 3.83}, "fit": "8 cells of Mg(0001) on 6 of NbN(10-11), with [1-540] along [11-2-3], in 68.0 Å² and 124 atoms; the film is strained by +1.2% and −1.8% in the plane and +0.2% along its normal", "values": {"work_of_separation_J_per_m2": 2.32, "shortest_distance_across_A": 2.42, "contact_potential_eV": 0.2}, "standard_errors": {}, "definitions": {"work_of_separation_J_per_m2": "The energy to part the interface into two relaxed slabs, with the film still strained.", "shortest_distance_across_A": "The shortest distance between an atom of the substrate and one of the film.", "contact_potential_eV": "The film's work function less the substrate's, on the bare faces that join."}, "search": ["the learned potential PET-MAD, with D3's dispersion, relaxed 32 placings, and has a work of separation of 2.63 J/m² for this one", "NbN ends, before relaxing and in one cell of its face, in Nb, N at 0.3 Å, Nb at 1.9 Å, N at 2.2 Å", "Mg ends, before relaxing and in one cell of its face, in Mg, Mg at 2.6 Å"], "other_endings": [], "bonding": "shortest distance across 2.42 Å (Mg–N, the film's atom first); contacts within 1.17 times their covalent radii and 0.7 Å of both atoms' shortest: Mg–N 2.9 per nm² at 2.42–2.46 Å, Mg–Nb 23.5 per nm² at 2.95–3.44 Å", "structure": {"cell_A": [[-2.948, 7.687, 0.0], [-7.37, -3.843, 0.0], [0.0, 0.0, 38.4]], "symbols": "N Nb N Nb N Nb N Nb N Nb N Nb N Nb N Nb N Nb N Nb N Nb N Nb N Nb N Nb N Nb N Nb N Nb N Nb N Nb N Nb N Nb N Nb N Nb N Nb N Nb N Nb N Nb N Nb N Nb N Nb N Nb N Nb N Nb N Nb N Nb N Nb N Nb N Nb N Nb N Nb N Nb N Nb Mg Mg Mg Mg Mg Mg Mg Mg Mg Mg Mg Mg Mg Mg Mg Mg Mg Mg Mg Mg Mg Mg Mg Mg Mg Mg Mg Mg Mg Mg Mg Mg Mg Mg Mg Mg Mg Mg Mg Mg", "substrate_atoms": 84, "positions_from_the_learned_potential_A": [[-4.42, 6.73, 6.94], [-5.89, 5.25, 7.18], [-4.42, 4.69, 8.76], [-4.42, 6.88, 9.06], [-2.95, -1.31, 10.67], [-4.42, 4.75, 10.99], [-5.9, 4.24, 12.58], [-2.95, -1.24, 12.89], [-4.42, 5.94, 14.48], [-5.9, 4.3, 14.8], [-2.95, -0.04, 16.39], [-4.43, 5.99, 16.73], [-5.9, 5.53, 18.25], [-7.37, 3.81, 18.61], [-2.95, 2.88, 6.94], [-4.42, 1.41, 7.18], [-2.95, 0.85, 8.76], [-2.95, 3.04, 9.06], [-4.42, 2.54, 10.67], [-2.95, 0.9, 10.99], [-4.42, 0.39, 12.58], [-4.42, 2.6, 12.89], [-2.95, 2.1, 14.49], [-4.42, 0.45, 14.8], [-4.43, 3.8, 16.4], [-2.94, 2.16, 16.76], [-4.43, 1.7, 18.25], [-5.91, 0.06, 18.61], [-8.84, 2.88, 6.94], [-2.94, 5.25, 7.18], [-8.84, 0.85, 8.76], [-8.84, 3.04, 9.06], [-2.95, 6.38, 10.67], [-8.84, 0.9, 10.99], [-2.95, 4.24, 12.58], [-2.95, 6.44, 12.89], [-8.85, 2.09, 14.48], [-2.95, 4.29, 14.8], [-2.95, 7.65, 16.39], [-8.85, 2.15, 16.71], [-2.96, 5.52, 18.21], [-4.45, 3.84, 18.65], [-7.37, -0.96, 6.94], [-1.47, 1.41, 7.18], [-7.37, -3.0, 8.76], [-7.37, -0.81, 9.06], [-1.47, 2.54, 10.67], [-7.37, -2.94, 10.99], [-1.47, 0.39, 12.58], [-1.47, 2.6, 12.89], [-7.37, -1.75, 14.49], [-1.47, 0.46, 14.81], [-1.48, 3.8, 16.41], [-7.37, -1.68, 16.77], [-1.46, 1.71, 18.32], [-2.95, 0.0, 18.61], [-5.9, 2.88, 6.94], [-7.36, 1.41, 7.18], [-5.9, 0.85, 8.76], [-5.89, 3.04, 9.06], [-7.37, 2.54, 10.67], [-5.9, 0.9, 10.99], [-7.37, 0.39, 12.58], [-7.37, 2.6, 12.89], [-5.9, 2.09, 14.48], [-7.37, 0.45, 14.8], [-7.37, 3.8, 16.39], [-5.9, 2.15, 16.72], [-7.38, 1.69, 18.2], [-8.86, 0.06, 18.65], [-4.42, -0.96, 6.94], [-5.89, -2.44, 7.18], [-7.37, 4.69, 8.76], [-4.42, -0.81, 9.06], [-5.9, -1.31, 10.67], [-7.37, 4.75, 10.99], [-8.84, 4.24, 12.58], [-5.9, -1.24, 12.89], [-4.42, -1.75, 14.49], [-8.85, 4.3, 14.8], [-5.9, -0.04, 16.39], [-4.42, -1.69, 16.75], [-5.88, -2.13, 18.31], [-10.3, 3.82, 18.62], [-5.28, -1.87, 31.46], [-6.72, -2.96, 28.84], [-5.28, -1.87, 26.24], [-6.76, -2.92, 23.52], [-5.34, -1.92, 20.68], [-1.04, 1.5, 31.46], [-2.49, 0.4, 28.84], [-1.04, 1.5, 26.24], [-2.5, 0.42, 23.57], [-1.25, 1.56, 20.69], [-4.18, 1.01, 31.46], [-5.62, -0.08, 28.84], [-4.18, 1.01, 26.24], [-5.61, -0.09, 23.68], [-4.28, 1.0, 21.0], [-7.31, 0.53, 31.46], [-1.38, 3.28, 28.84], [-7.31, 0.53, 26.24], [-1.38, 3.27, 23.73], [-7.3, 0.42, 21.21], [-3.07, 3.9, 31.46], [-4.51, 2.8, 28.84], [-3.07, 3.9, 26.24], [-4.51, 2.79, 23.73], [-3.03, 3.87, 21.27], [-6.2, 3.42, 31.46], [-7.65, 2.32, 28.84], [-6.2, 3.42, 26.24], [-7.64, 2.33, 23.71], [-6.1, 3.42, 21.22], [-9.34, 2.94, 31.46], [-3.41, 5.69, 28.84], [-9.34, 2.94, 26.24], [-3.43, 5.72, 23.67], [-9.13, 2.87, 21.1], [-5.1, 6.3, 31.46], [-6.54, 5.21, 28.84], [-5.1, 6.3, 26.24], [-6.58, 5.25, 23.6], [-4.9, 6.28, 20.92]], "relaxed_positions_A": [[-4.42, 6.73, 6.94], [-5.89, 5.25, 7.18], [-4.42, 4.69, 8.76], [-4.42, 6.88, 9.06], [-2.95, -1.31, 10.67], [-4.42, 4.75, 10.99], [-5.9, 4.24, 12.58], [-2.95, -1.24, 12.89], [-4.42, 5.94, 14.48], [-5.9, 4.3, 14.79], [-2.95, -0.04, 16.4], [-4.43, 5.99, 16.71], [-5.89, 5.53, 18.21], [-7.37, 3.8, 18.61], [-2.95, 2.88, 6.94], [-4.42, 1.41, 7.18], [-2.95, 0.85, 8.76], [-2.95, 3.04, 9.06], [-4.42, 2.54, 10.67], [-2.95, 0.9, 10.99], [-4.42, 0.39, 12.58], [-4.42, 2.6, 12.89], [-2.95, 2.09, 14.49], [-4.42, 0.45, 14.8], [-4.42, 3.8, 16.39], [-2.94, 2.16, 16.74], [-4.42, 1.71, 18.2], [-5.9, 0.1, 18.61], [-8.84, 2.88, 6.94], [-2.94, 5.25, 7.18], [-8.84, 0.85, 8.76], [-8.84, 3.04, 9.06], [-2.95, 6.38, 10.67], [-8.84, 0.9, 10.99], [-2.95, 4.24, 12.58], [-2.95, 6.44, 12.89], [-8.84, 2.09, 14.48], [-2.95, 4.29, 14.79], [-2.95, 7.65, 16.41], [-8.85, 2.15, 16.69], [-2.96, 5.52, 18.17], [-4.45, 3.85, 18.64], [-7.37, -0.96, 6.94], [-1.47, 1.41, 7.18], [-7.37, -3.0, 8.76], [-7.37, -0.81, 9.06], [-1.47, 2.54, 10.67], [-7.37, -2.94, 10.99], [-1.47, 0.39, 12.58], [-1.47, 2.6, 12.89], [-7.37, -1.75, 14.49], [-1.47, 0.46, 14.8], [-1.47, 3.8, 16.4], [-7.37, -1.68, 16.76], [-1.46, 1.71, 18.3], [-2.95, 0.01, 18.6], [-5.9, 2.88, 6.94], [-7.36, 1.41, 7.18], [-5.9, 0.85, 8.76], [-5.89, 3.04, 9.06], [-7.37, 2.54, 10.67], [-5.9, 0.9, 10.99], [-7.37, 0.39, 12.58], [-7.37, 2.6, 12.89], [-5.89, 2.09, 14.48], [-7.37, 0.45, 14.8], [-7.37, 3.81, 16.39], [-5.89, 2.16, 16.69], [-7.38, 1.69, 18.16], [-8.86, 0.09, 18.64], [-4.42, -0.96, 6.94], [-5.89, -2.44, 7.18], [-7.37, 4.69, 8.76], [-4.42, -0.81, 9.06], [-5.9, -1.31, 10.67], [-7.37, 4.75, 10.99], [-8.84, 4.24, 12.58], [-5.9, -1.24, 12.89], [-4.42, -1.75, 14.49], [-8.85, 4.3, 14.8], [-5.9, -0.04, 16.4], [-4.43, -1.69, 16.74], [-5.87, -2.13, 18.29], [-10.3, 3.8, 18.61], [-5.25, -1.87, 31.57], [-6.7, -2.96, 28.95], [-5.25, -1.87, 26.35], [-6.73, -2.91, 23.63], [-5.37, -1.92, 20.69], [-1.02, 1.5, 31.57], [-2.46, 0.4, 28.95], [-1.02, 1.5, 26.35], [-2.46, 0.43, 23.71], [-1.24, 1.6, 20.71], [-4.15, 1.02, 31.57], [-5.59, -0.08, 28.95], [-4.15, 1.02, 26.35], [-5.59, -0.08, 23.81], [-4.27, 0.97, 21.14], [-7.28, 0.54, 31.57], [-1.35, 3.29, 28.95], [-7.28, 0.54, 26.35], [-1.36, 3.28, 23.84], [-7.32, 0.44, 21.32], [-3.04, 3.9, 31.57], [-4.48, 2.81, 28.95], [-3.04, 3.9, 26.35], [-4.48, 2.8, 23.84], [-3.04, 3.87, 21.35], [-6.17, 3.42, 31.57], [-7.62, 2.32, 28.95], [-6.18, 3.42, 26.35], [-7.6, 2.33, 23.81], [-6.1, 3.39, 21.29], [-9.31, 2.94, 31.57], [-3.38, 5.69, 28.95], [-9.31, 2.94, 26.35], [-3.38, 5.72, 23.78], [-9.15, 2.88, 21.19], [-5.07, 6.3, 31.57], [-6.51, 5.21, 28.95], [-5.07, 6.3, 26.35], [-6.53, 5.25, 23.71], [-4.93, 6.28, 21.02]], "largest_force_eV_per_A": 0.027}, "run_times": ["structure search with the learned potential PET-MAD and D3 (124 atoms): 93 s on 16 vCPUs (Intel Xeon).", "r²SCAN+rVV10 relaxation of a slab in our DFT code, 3 runs (40 to 124 atoms): 39 to 174 s each on 16 vCPUs (AMD EPYC).", "r²SCAN+rVV10 single point of a slab in our DFT code, 3 runs (40 to 124 atoms): 36 to 177 s each on 16 vCPUs (AMD EPYC, Intel Xeon)."]}